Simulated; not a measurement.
{"formula": "SrCaAsCl", "space_group": "R3m", "property": "refractive index and optical absorption", "method": {"name": "r²SCAN+rVV10 by independent particles, moved to HSE06's gap, without excitons, local fields, phonons or spin–orbit coupling", "program": "dft", "known_error": "In our tests on 54 crystals with direct gaps over 1.2 eV, it missed the refractive index measured below the gap by 3% on average, while Abbe numbers were about a quarter too high, and absorption near the edge was often only half the measured."}, "notes": ["The onsets share the error of HSE06's gap. In our tests on 150 semiconductors to which it gave 1 to 4 eV, HSE06 missed the measured gap by 0.3 eV on average, and was up to about 1 eV too narrow in ionic ones.", "The remaining notes are on the crystal's structure and ground state.", "The gap in r²SCAN+rVV10 is typically 20 to 30% too narrow, by our tests."], "caution": "Some of these results are doubtful; see the notes after them.", "structure": {"cell": {"a": 4.375, "c": 20.563}, "sites": [["Sr", "3a", 0, 0, 0], ["Ca", "3a", 0, 0, 0.4821], ["As", "3a", 0, 0, 0.7476], ["Cl", "3a", 0, 0, 0.2411]], "relaxed_in": "r²SCAN+rVV10", "starting_structure": "a calculated one from the Open Quantum Materials Database"}, "values": {"refractive_index_at_long_wavelengths": 2.34, "electronic_permittivity": 5.47, "refractive_index_at_589_nm": 2.74, "refractive_index_at_589_nm_by_polarisation": {"across c": 2.82, "along c": 2.57}, "birefringence_at_long_wavelengths": 0.035, "birefringence_at_589_nm": 0.247, "abbe_number": null, "onset_of_direct_absorption_at_1_per_μm_eV": 2.18, "onset_above_band_gap_eV": 0.13, "onset_of_direct_absorption_at_10_per_μm_eV": 2.52, "direct_absorption_at_589_nm_per_μm": 0, "efficiency_of_an_ideal_solar_cell_0.5_μm_thick_by_direct_absorption_percent": 18.3}, "ground_state": {"method": "r²SCAN+rVV10", "program": "dft", "energy_above_hull_meV_per_atom": 35, "magnetic_order": "none"}, "notes_on_the_results": {"notes": ["Every transition is moved up by 0.33 eV, which makes the least direct gap 2.11 eV, as in HSE06. The band gap in HSE06 is 2.05 eV, and without phonons nothing is absorbed between the two.", "The transition across r²SCAN+rVV10's least direct gap, at Γ, is allowed: its Kane energy 2|p|²/m is 1.59 eV, as a mean over polarisations (2.4 across c and 0.00 along c). That is summed over the 2 transitions within about 0.03 eV of the lowest.", "Some polarisation reaches 1 per μm at 2.15 eV, and at 2.50 eV all of them do, a spread of 0.35 eV. By axis, it is first reached at 2.15 eV across c and 2.50 eV along c.", "Up to 9 eV, the mean ε₂, smoothed by 0.1 eV, has 5 peaks, of which the lowest in energy and the most prominent are 3.7 at 2.9 eV, 6.6 at 4.3 eV, 5.7 at 6.1 eV and 3.5 at 8.7 eV.", "The mean index rises by 0.2957 from 656 to 486 nm, for an Abbe number of 5.9, which doesn't count, since the crystal absorbs at or near those wavelengths.", "Sunlight (AM1.5G) offers 13.5 mA/cm² above the band gap of 2.05 eV, of which a film 500 nm thick on a mirror, with no reflection at its front, absorbs 11.4 by direct transitions. With only the radiative loss of a perfect absorber with that gap, a film's efficiency would be 18.3%.", "Spin–orbit coupling, which is left out, narrows the band gap by 0.07 eV, and may move the onsets by as much. The absorption at 589 nm could then be much stronger."]}, "run_times": {"this_property": ["HSE06 single point with band energies (4 atoms, 108 k-points, bands at 2 k-points): 22 s on 16 vCPUs (Intel Xeon).", "r²SCAN+rVV10 single point with independent-particle optics (4 atoms, 196 k-points, 52 bands, k·p interpolation between the k-points): 42 s on 4 vCPUs (AMD EPYC).", "r²SCAN+rVV10 single point with independent-particle optics (4 atoms, 196 k-points, 1 k-point for the optics, 19 empty bands): 18 s on 4 vCPUs (AMD EPYC).", "Together these used 9.9 vCPU-minutes."]}}